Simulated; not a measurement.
{"formula": "CoP2", "space_group": "P2_1/c", "property": "relaxed structure and ground state", "method": {"name": "RPBE", "program": "dft", "in_general": "The crystal is relaxed with density functional theory in a plane-wave PAW code, using RPBE, a GGA functional, with spin. DFT starts from a learned potential's guess (PET-MAD or PET-OMat) where that lies near the starting structure, and from the starting structure too where the guess goes far. A few collinear magnetic orders are tried wherever a moment survives, and the relaxation keeps the starting symmetry unless such an order lowers it. All this is at 0 K, for perfectly ordered crystals, without zero-point energy, spin–orbit coupling, a Hubbard U or long-range dispersion forces."}, "values": {"volume_Å3_per_atom": 13.33, "density_g_per_cm3": 5.02, "formation_energy_eV_per_atom": -0.483, "band_gap_eV": 0.47, "least_direct_gap_eV": 0.48, "magnetic_order": "none"}, "structure": {"cell": {"a": 5.573, "b": 5.577, "c": 5.646, "beta": 114.3}, "sites": [["Co", "4e", 0.228, 0.0014, 0.2115], ["P", "4e", 0.1609, 0.1285, 0.8176], ["P", "4e", 0.3423, 0.6269, 0.1317]], "relaxed_in": "RPBE", "starting_structure": "a measured one from the Crystallography Open Database", "before_relaxation": {"space_group": "P2_1/c", "cell": {"a": 5.551, "b": 5.549, "c": 5.614, "beta": 114.71}, "sites": [["Co", "4e", 0.2292, 0.0012, 0.2141], ["P", "4e", 0.1617, 0.1279, 0.818], ["P", "4e", 0.341, 0.6267, 0.1352]]}}, "measured": ["Measured at an unlisted temperature: a = 5.551 Å, b = 5.549 Å, c = 5.614 Å and β = 114.71° (Jeitschko et al., Journal of Solid State Chemistry 52, 320, 1984; COD 1536136). The relaxed volume is 1.8% larger. In the measured cell, the relaxed fractional coordinates put every atom within 0.03 Å of its measured place."], "notes_on_the_results": {"notes": ["Relaxed CoP₂: space group P2_1/c, 12 atoms in the primitive cell, 13.33 Å³ per atom, 5.02 g/cm³", "Neighbours: Co has 6 P at 2.21 to 2.30 Å and 1 Co at 2.68 Å [CoP₆ octahedron, angles 80 to 106°]. P1 has 3 Co (1 at 2.21, 1 at 2.22 and 1 at 2.23 Å) and 1 P at 2.24 Å. P2 has 1 P at 2.24 Å and 3 Co (1 at 2.28, 1 at 2.29 and 1 at 2.30 Å).", "Formation energy: −0.483 eV per atom, from ferromagnetic hcp Co (space group P6_3/mmc) and black P (space group Cmce; measured enthalpies start from red P or else from white P, which lies higher).", "Magnetism: no moments survive from a start with parallel spins.", "Band gap (RPBE): 0.47 eV, indirect, from the zone-boundary point k = (0.5, 0, 0) to a point near k = (0.21, 0.42, 0.21). The least direct gap is 0.48 eV, at the zone-boundary point k = (0.5, 0, 0). Here k is in the reciprocal axes of the conventional cell."]}, "run_times": {"this_calculation": ["The learned potential PET-OMat, first guess at the structure, which DFT may not use (12 atoms): 7 s on 4 vCPUs (Intel Xeon).", "RPBE single point, 3 runs (12 atoms): from 6 s (60 k-points, spin-polarised) to 11 s (256 k-points) on 4 vCPUs (AMD EPYC), summing to 26 s.", "RPBE relaxation (12 atoms, 128 k-points, 7 steps): 15 s on 4 vCPUs (AMD EPYC).", "RPBE single point with band energies (12 atoms, 150 k-points, bands at 226 k-points): 14 s on 16 vCPUs (Intel Xeon).", "RPBE single point with band energies, 2 runs (12 atoms, 150 k-points): 7 s (bands at 15 k-points) and 8 s (bands at 35 k-points) on 4 vCPUs (AMD EPYC).", "Together these used 7.9 vCPU-minutes."]}}